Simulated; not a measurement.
{"formula": "K2AgNbO4", "space_group": "I-4", "property": "band gap", "method": {"name": "HSE06, without phonons or spin–orbit coupling, but for the values that name the coupling", "program": "dft", "known_error": "In our tests on 25 oxides of early transition metals to which it gave 2 to 4 eV, HSE06 missed the measured gap, mostly an edge of absorption, by 0.4 eV on average, and was usually too wide."}, "notes": ["Coordinates of k are in the reciprocal axes of the conventional cell."], "structure": {"cell": {"a": 6.291, "c": 7.254}, "sites": [["K", "2a", 0, 0, 0], ["K", "2c", 0, 0.5, 0.25], ["Ag", "2b", 0, 0, 0.5], ["Nb", "2d", 0, 0.5, 0.75], ["O", "8g", 0.1541, 0.3129, 0.6036]], "relaxed_in": "r²SCAN", "starting_structure": "a calculated one from the Alexandria database"}, "values": {"band_gap_eV": 3.53, "gap_type": "indirect", "valence_top_at": "zone-boundary point k = (0, 0, 1)", "conduction_bottom_at": "Γ", "least_direct_gap_eV": 4.59, "least_direct_gap_at": "Γ", "band_gap_with_spin_orbit_eV": 3.51}, "ground_state": {"method": "r²SCAN", "program": "dft", "energy_above_hull_meV_per_atom": 76, "band_gap_eV": 2.46, "magnetic_order": "none"}, "notes_on_the_results": {"notes": ["The gap with spin–orbit coupling is HSE06's, less the 0.02 eV that the coupling takes from the gap in r²SCAN on this structure."]}, "run_times": {"this_property": ["HSE06 single point with band energies (8 atoms, 4×4×4 k-mesh, bands at 1 k-point): 19 s on 16 vCPUs (Intel Xeon).", "r²SCAN+SOC single point with band energies (8 atoms, 4×4×4 k-mesh, with a search for the band edges over many further k-points): 13 s on 16 vCPUs (Intel Xeon).", "Together these used 8.5 vCPU-minutes.", "Of these, the runs added for a study of the band edges with spin–orbit coupling (methods run: r²SCAN+SOC) used 3.5 vCPU-minutes.", "A calculation may also rest on runs that weren't added for it."]}}